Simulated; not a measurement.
{"formula": "Mg2FeTaO6", "space_group": "R3", "property": "band gap", "method": {"name": "HSE06, without phonons or spin–orbit coupling, but for the values that name the coupling", "program": "dft", "known_error": "In our tests on 44 magnetic insulators of 3d metals, HSE06 missed the measured gap, mostly an edge of absorption, by 0.7 eV on average, and was usually too wide."}, "notes": ["Whether the gap is direct is judged in the zone of the magnetic cell, which is twice as large as the crystal's primitive cell and folds its bands.", "Excitations within a partly filled d shell can absorb light far below this gap.", "That is with the moments along c, and is only an estimate, since a magnet's band edges may be other states in the two methods.", "The remaining notes are on the crystal's structure and ground state.", "r²SCAN+U can choose the wrong magnetic order, or give one to a crystal that really has none."], "structure": {"cell": {"a": 5.14, "c": 13.881}, "sites": [["Mg", "3a", 0, 0, 0], ["Mg", "3a", 0, 0, 0.4987], ["Fe", "3a", 0, 0, 0.7129], ["Ta", "3a", 0, 0, 0.2084], ["O", "9b", 0.0373, 0.348, 0.2726], ["O", "9b", 0.042, 0.6832, 0.7746]], "relaxed_in": "r²SCAN+U (U = 2.5 eV on Fe)", "starting_structure": "a calculated one from the Alexandria database"}, "values": {"band_gap_eV": 4.01, "gap_type": "indirect", "least_direct_gap_eV": 4.16, "band_gap_with_spin_orbit_eV": 3.98, "sizes_of_the_largest_moments_within_atomic_spheres_μB": {"Fe": 3.99, "O": 0.13}}, "ground_state": {"method": "r²SCAN+U", "program": "dft", "energy_above_hull_meV_per_atom": 29, "band_gap_eV": 2.96, "band_gap_with_spin_orbit_eV": 2.92, "magnetic_order": "antiferromagnetic"}, "notes_on_the_results": {"notes": ["The gap with spin–orbit coupling is HSE06's, less the 0.03 eV that the coupling takes from the gap in r²SCAN+U on this structure."]}, "run_times": {"this_property": ["HSE06 single point with band energies (20 atoms, 32 k-points, bands at 4 k-points, spin-polarised): 95 s on 16 vCPUs (AMD EPYC)."]}}